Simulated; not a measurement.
{"formula": "NbPd8Cu2", "space_group": "C2/m", "property": "orbital make-up of the electronic states", "method": {"name": "r²SCAN, with Löwdin's projections of the states", "program": "our DFT code", "known_error": "In our tests on 61 crystals, our DFT code and VASP agreed within 0.05 eV on a centre and 1 point on a share nine times in ten, but another choice of orbitals often changes a share by 10 to 60% of itself, and typically moves a centre by 0.1 eV, or by 0.3 for an early metal's d and 0.7 for a metal's p."}, "notes": ["Our DFT code projects the states on free atoms' orbitals, made orthogonal by Löwdin's method, and our own script averages over energy, so counts and shares are approximate.", "A shell's centre is the mean energy of the middle 80% of its filled states, over all its element's atoms, and its marks are the means around their 10% and 90% points. Its count includes its share of the bonds, so a formally empty shell has one too.", "Energies are from the Fermi level, and states are counted down to −12 eV, or −17 for Nb 4d. A shell may have gaps between its marks, so its centre is a mean and needn't be a level. Weight in a distant band can pull a mark far out, and the centre too.", "Densities of states are of both spins, and are converged to about 5%, except beside narrow peaks and in dips. Those at the Fermi level are averaged over about 0.1 eV, so beside a steep edge they take in its tail.", "The rest of the states lies in shells that aren't named, such as most elements' outer s, or in no orbital, as between the atoms. Most metals' empty p shells aren't projected on, so their neighbours' counts and shares take in part of that weight."], "structure": {"cell": {"a": 13.775, "b": 3.959, "c": 6.103, "beta": 106.23}, "sites": [["Nb", "2a", 0, 0, 0], ["Pd", "4i", 0.0964, 0, 0.4549], ["Pd", "4i", 0.1814, 0, 0.9186], ["Pd", "4i", 0.3609, 0, 0.8107], ["Pd", "4i", 0.4545, 0, 0.2701], ["Cu", "4i", 0.274, 0, 0.3643]], "relaxed_in": "r²SCAN", "starting_structure": "a calculated one from the Alexandria database"}, "values": {"filled_shells": {"Nb 4d": {"electrons_per_atom": 3.8, "centre_eV": -3.43, "lower_mark_eV": -5.3, "upper_mark_eV": -0.9}, "Pd 4d": {"electrons_per_atom": 9.3, "centre_eV": -2.95, "lower_mark_eV": -5.0, "upper_mark_eV": -0.9}, "Cu 3d": {"electrons_per_atom": 9.8, "centre_eV": -2.24, "lower_mark_eV": -3.8, "upper_mark_eV": -1.1}}, "states_at_the_fermi_level_per_eV_per_atom": 0.41, "mean_states_per_eV_per_atom_in_ranges_from_the_fermi_level": {"−1.5 to 0 eV": 1.32, "−0.3 to 0 eV": 0.48, "0 to 0.3 eV": 0.47, "0 to 1.5 eV": 0.52}, "shares_at_the_fermi_level_percent": {"Pd 4d": 48, "Nb 4d": 21, "Cu 3d": 6, "the rest": 25}, "states_at_the_fermi_level_per_eV_per_atom_of_its_element": {"Nb 4d": 0.92, "Pd 4d": 0.27, "Cu 3d": 0.14}}, "ground_state": {"method": "r²SCAN", "program": "our DFT code", "energy_above_hull_meV_per_atom": 21, "magnetic_order": "none"}, "notes_on_the_results": {"notes": ["Within 1.5 eV of the Fermi level the density of states, per eV and atom and averaged over about 0.1 eV, is highest (1.98) at −1.45 eV. Within 1.5 eV of the Fermi level it is lowest (0.34) at the upper end of that range."]}, "run_times": {"this_property": ["Our DFT code, r²SCAN single point with density of states (11 atoms, 486 k-points, 3,179-point k-mesh for the density of states): 2.7 min on 16 vCPUs (Intel Xeon)."]}}